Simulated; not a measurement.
{"material": "Ti(0001) on TiB(101) (FeB structure)", "family": "metal films on borides", "design": {"metal": "Ti(0001)", "substrate": "TiB(101)"}, "interface": "Ti(0001) on TiB(101) (FeB structure)", "metal_structure": "hcp", "model": "A clean film on a clean face, at 0 K. It is strained to a common cell with at least six of its atoms to a layer, and never to a smaller one or a multiple of that, even where the two lattices match, so it usually meets the face at many different sites. The work of adhesion is the work to part them, or twice the metal's surface energy if that is less. The contact angle follows from it by the Young–Dupré equation.", "method": "r²SCAN+rVV10 with PAW at 450 eV, in the DFT code. The learned potential PET-MAD searched for the face's reconstruction and the film's placing, and DFT relaxed the lowest that it found, with the ceramic's lower half held and the film's outer layers rigid. There is no dipole correction. Each material's crystal and surface energy, and an insulator's band edges, were calculated once beforehand, and aren't among this design's timed runs.", "check_against_measurements": {"summary": "The work of adhesion was compared with published wetting, mostly read at second hand (Samsonov 1973, Passerone 2006 and 2007, and others). Nearly all is of liquid drops, whose works were divided by 0.78, the median ratio of the liquids' measured tensions to the calculated surface energies. On 18 pairs, changes were 1.21 J/m² off, against 1.36 for predicting none. All 18 were calculated to wet fully, though 13 were measured at over 90°, perhaps on oxidised faces. Each value is then twice the metal's surface energy, whatever the substrate. With one disputed pair, Cu on TiB₂, the method is no better than predicting no change. The height is unchecked. Those pairs are all on TiB₂, ZrB₂ and HfB₂, so the other borides are unchecked, as are films of Sb, Bi and compounds.", "properties": {"work of adhesion": {"bar": "missed, with an error in a change of 1.21 J/m² where at most 0.45 was allowed, and 55% of signs right where 80% were needed", "least_change_taken_as_resolved": "1.3 J/m²"}}}, "caution": "Some of these results are doubtful; see the notes after them.", "work_of_adhesion_J_per_m2": 4.81, "work_to_part_J_per_m2": 5.37, "work_to_part_before_sides_relax_J_per_m2": 6.79, "work_to_part_by_PET_MAD_J_per_m2": 5.15, "given_back_as_sides_relax_J_per_m2": {"film": 0.94, "ceramic": 0.49}, "contact_angle_degrees": 0, "metal_surface_energy_J_per_m2": 2.4, "ceramic_surface_energy_mean_of_both_faces_J_per_m2": 3.3, "first_layer_above_highest_ceramic_atom_angstrom": 1.46, "first_layer_to_nearest_ceramic_atom": {"Ti–Ti": {"least_angstrom": 2.56, "mean_angstrom": 2.82, "film_atoms": 15, "film_atoms_near_the_least": 10, "near_means_within_angstrom": 0.35}, "Ti–B": {"least_angstrom": 2.3, "mean_angstrom": 2.38, "film_atoms": 15, "film_atoms_near_the_least": 15, "near_means_within_angstrom": 0.35}}, "in_the_top_angstrom_of_a_cell_of_the_bare_face": "1 Ti and 3 B", "area_angstrom2": 115.7, "film_principal_strains": [0.0597, -0.0194], "angle_as_laid_between_film_shortest_in_plane_bond_and_face_shortest_repeat_degrees": 30.0, "k_mesh": [3, 2, 1], "crystals": ["TiB is indexed in Pnma, with a = 6.091 Å, b = 3.044 Å, c = 4.550 Å, as DFT relaxed it. It started from the Crystallography Open Database's entry 9008946, which PET-MAD relaxed first."], "structure_relaxed_by_PET_MAD": {"cell_angstrom": [[-7.603, 3.044, 0.0], [-7.603, -12.177, 0.0], [0.0, 0.0, 29.508]], "elements": ["Ti", "Ti", "Ti", "Ti", "Ti", "Ti", "Ti", "Ti", "Ti", "Ti", "Ti", "Ti", "Ti", "Ti", "Ti", "B", "B", "B", "B", "B", "B", "B", "B", "B", "B", "B", "B", "B", "B", "B", "B", "B", "B", "B", "B", "Ti", "Ti", "Ti", "Ti", "Ti", "Ti", "Ti", "Ti", "Ti", "Ti", "Ti", "Ti", "Ti", "Ti", "Ti", "Ti", "Ti", "Ti", "Ti", "Ti", "B", "B", "B", "B", "B", "B", "B", "B", "B", "B", "B", "B", "B", "B", "B", "B", "B", "B", "B", "B", "Ti", "Ti", "Ti", "Ti", "Ti", "Ti", "Ti", "Ti", "Ti", "Ti", "Ti", "Ti", "Ti", "Ti", "Ti", "Ti", "Ti", "Ti", "Ti", "Ti", "B", "B", "B", "B", "B", "B", "B", "B", "B", "B", "B", "B", "B", "B", "B", "B", "B", "B", "B", "B", "Ti", "Ti", "Ti", "Ti", "Ti", "Ti", "Ti", "Ti", "Ti", "Ti", "Ti", "Ti", "Ti", "Ti", "Ti", "Ti", "Ti", "Ti", "Ti", "Ti", "Ti", "Ti", "Ti", "Ti", "Ti", "Ti", "Ti", "Ti", "Ti", "Ti", "Ti", "Ti", "Ti", "Ti", "Ti", "Ti", "Ti", "Ti", "Ti", "Ti", "Ti", "Ti", "Ti", "Ti", "Ti", "Ti", "Ti", "Ti", "Ti", "Ti", "Ti", "Ti", "Ti", "Ti", "Ti", "Ti", "Ti", "Ti", "Ti", "Ti", "Ti", "Ti", "Ti", "Ti", "Ti"], "positions_angstrom": [[-10.372, -6.85, 5.5], [-10.372, -3.806, 5.5], [-2.769, -3.806, 5.5], [-10.372, -9.894, 5.5], [-2.769, -0.762, 5.5], [-8.038, -8.373, 5.898], [-8.038, -5.328, 5.898], [-8.038, -2.284, 5.898], [-8.038, -11.417, 5.898], [-8.038, 0.76, 5.898], [-12.524, -8.373, 6.732], [-12.524, -5.328, 6.732], [-4.921, -5.328, 6.732], [-4.921, 0.76, 6.732], [-4.921, -2.284, 6.732], [-6.701, -9.895, 7.024], [-6.701, -6.85, 7.024], [-6.701, -3.806, 7.024], [-6.701, 2.282, 7.024], [-6.701, -0.762, 7.024], [-10.192, -8.373, 7.208], [-10.192, -5.328, 7.208], [-10.192, -2.284, 7.208], [-2.59, 0.76, 7.208], [-2.59, -2.284, 7.208], [-11.029, -6.85, 7.711], [-11.029, -3.806, 7.711], [-3.426, -3.806, 7.711], [-11.029, -9.895, 7.711], [-3.426, -0.762, 7.711], [-14.543, -8.373, 7.935], [-6.94, -8.373, 7.935], [-6.94, -5.328, 7.935], [-6.94, 0.76, 7.935], [-6.94, -2.284, 7.935], [-8.71, -6.85, 8.189], [-8.71, -3.806, 8.189], [-8.71, -0.762, 8.189], [-8.71, -9.895, 8.189], [-1.108, -0.762, 8.189], [-13.153, -6.85, 9.075], [-5.55, -6.85, 9.075], [-5.55, -3.806, 9.075], [-13.153, -9.894, 9.075], [-5.55, -0.761, 9.075], [-10.775, -8.372, 9.488], [-10.775, -5.328, 9.488], [-10.775, -2.284, 9.488], [-3.172, 0.761, 9.488], [-3.172, -2.284, 9.488], [-7.636, -8.372, 10.375], [-7.636, -5.327, 10.375], [-7.636, -2.283, 10.375], [-7.636, -11.416, 10.375], [-7.636, 0.761, 10.375], [-9.405, -6.848, 10.638], [-9.406, -3.804, 10.641], [-9.405, -0.762, 10.641], [-9.403, -9.893, 10.638], [-1.801, -0.762, 10.637], [-12.912, -8.372, 10.852], [-5.31, -8.371, 10.856], [-5.311, -5.328, 10.858], [-5.31, 0.76, 10.852], [-5.311, -2.285, 10.856], [-13.746, -6.849, 11.359], [-6.145, -6.849, 11.362], [-6.145, -3.806, 11.362], [-6.144, 2.283, 11.356], [-6.144, -0.763, 11.358], [-9.656, -8.371, 11.582], [-9.656, -5.325, 11.583], [-9.657, -2.282, 11.585], [-2.051, 0.761, 11.581], [-2.052, -2.285, 11.583], [-11.42, -6.849, 11.84], [-11.422, -3.805, 11.846], [-3.818, -3.808, 11.844], [-11.42, -9.895, 11.834], [-3.817, -0.764, 11.837], [-8.315, -6.848, 12.746], [-8.316, -3.799, 12.75], [-8.314, -0.762, 12.755], [-8.309, -9.892, 12.748], [-0.706, -0.762, 12.742], [-13.501, -8.372, 13.121], [-5.902, -8.372, 13.129], [-5.902, -5.331, 13.133], [-5.9, 0.754, 13.118], [-5.9, -2.286, 13.129], [-10.373, -8.375, 14.054], [-10.388, -5.32, 14.075], [-10.385, -2.284, 14.083], [-2.767, 0.763, 14.046], [-2.773, -2.292, 14.064], [-12.126, -6.85, 14.287], [-4.54, -6.85, 14.311], [-4.524, -3.812, 14.297], [-12.118, -9.896, 14.264], [-4.522, -0.764, 14.273], [-8.085, -8.373, 14.517], [-8.094, -5.324, 14.502], [-8.086, -2.273, 14.527], [-8.075, -11.415, 14.504], [-8.086, 0.759, 14.518], [-8.894, -6.85, 15.046], [-8.892, -3.793, 15.06], [-8.888, -0.753, 15.079], [-8.886, -9.896, 15.062], [-1.282, -0.757, 15.039], [-12.369, -8.384, 15.207], [-12.398, -5.331, 15.225], [-4.8, -5.333, 15.244], [-4.778, 0.762, 15.196], [-4.769, -2.288, 15.219], [-6.57, -9.907, 15.411], [-6.588, -6.859, 15.439], [-6.575, -3.795, 15.411], [-6.56, 2.274, 15.397], [-6.564, -0.757, 15.43], [-13.397, -5.538, 17.531], [-11.122, -6.83, 16.479], [-16.218, -5.277, 16.864], [-16.187, -8.434, 16.841], [-13.197, -8.533, 17.521], [-18.632, -6.882, 16.41], [-16.308, -11.318, 16.842], [-13.385, -11.394, 17.543], [-18.708, -9.865, 16.436], [-18.68, -12.994, 16.47], [-16.101, -14.477, 16.88], [-20.734, -11.376, 17.539], [-18.724, -15.975, 16.491], [-16.335, -17.496, 16.775], [-21.203, -14.397, 17.489], [-15.911, -7.041, 19.272], [-12.986, -7.299, 19.67], [-17.737, -4.563, 19.196], [-17.607, -9.528, 19.096], [-14.773, -9.819, 19.347], [-19.009, -7.054, 19.229], [-18.719, -12.136, 19.258], [-15.717, -12.554, 19.262], [-20.412, -9.558, 19.661], [-20.371, -14.467, 19.623], [-17.584, -14.784, 19.19], [-22.208, -12.132, 19.437], [-14.752, -4.385, 19.289], [-19.042, -17.154, 19.28], [-23.797, -14.321, 19.501], [-14.347, -6.565, 21.695], [-11.306, -6.768, 21.695], [-15.868, -3.927, 21.695], [-15.868, -9.0, 21.695], [-12.826, -9.204, 21.695], [-17.388, -6.362, 21.695], [-17.388, -11.436, 21.695], [-14.347, -11.639, 21.695], [-18.909, -8.798, 21.695], [-18.909, -13.871, 21.695], [-15.868, -14.074, 21.695], [-20.429, -11.233, 21.695], [-20.429, -16.307, 21.695], [-17.388, -16.51, 21.695], [-21.95, -13.668, 21.695], [-15.868, -7.309, 24.008], [-12.827, -7.512, 24.008], [-17.388, -4.671, 24.008], [-17.388, -9.745, 24.008], [-14.347, -9.948, 24.008], [-18.909, -7.106, 24.008], [-18.909, -12.18, 24.008], [-15.868, -12.383, 24.008], [-20.429, -9.542, 24.008], [-20.429, -14.616, 24.008], [-17.388, -14.818, 24.008], [-21.95, -11.977, 24.008], [-14.347, -4.874, 24.008], [-18.909, -17.254, 24.008], [-23.471, -14.412, 24.008]]}, "structure_relaxed_by_DFT": {"cell_angstrom": [[-7.603, 3.044, 0.0], [-7.603, -12.177, 0.0], [0.0, 0.0, 29.508]], "elements": ["Ti", "Ti", "Ti", "Ti", "Ti", "Ti", "Ti", "Ti", "Ti", "Ti", "Ti", "Ti", "Ti", "Ti", "Ti", "B", "B", "B", "B", "B", "B", "B", "B", "B", "B", "B", "B", "B", "B", "B", "B", "B", "B", "B", "B", "Ti", "Ti", "Ti", "Ti", "Ti", "Ti", "Ti", "Ti", "Ti", "Ti", "Ti", "Ti", "Ti", "Ti", "Ti", "Ti", "Ti", "Ti", "Ti", "Ti", "B", "B", "B", "B", "B", "B", "B", "B", "B", "B", "B", "B", "B", "B", "B", "B", "B", "B", "B", "B", "Ti", "Ti", "Ti", "Ti", "Ti", "Ti", "Ti", "Ti", "Ti", "Ti", "Ti", "Ti", "Ti", "Ti", "Ti", "Ti", "Ti", "Ti", "Ti", "Ti", "B", "B", "B", "B", "B", "B", "B", "B", "B", "B", "B", "B", "B", "B", "B", "B", "B", "B", "B", "B", "Ti", "Ti", "Ti", "Ti", "Ti", "Ti", "Ti", "Ti", "Ti", "Ti", "Ti", "Ti", "Ti", "Ti", "Ti", "Ti", "Ti", "Ti", "Ti", "Ti", "Ti", "Ti", "Ti", "Ti", "Ti", "Ti", "Ti", "Ti", "Ti", "Ti", "Ti", "Ti", "Ti", "Ti", "Ti", "Ti", "Ti", "Ti", "Ti", "Ti", "Ti", "Ti", "Ti", "Ti", "Ti", "Ti", "Ti", "Ti", "Ti", "Ti", "Ti", "Ti", "Ti", "Ti", "Ti", "Ti", "Ti", "Ti", "Ti", "Ti", "Ti", "Ti", "Ti", "Ti", "Ti"], "positions_angstrom": [[-10.372, -6.85, 5.5], [-10.372, -3.806, 5.5], [-2.769, -3.806, 5.5], [-10.372, -9.894, 5.5], [-2.769, -0.762, 5.5], [-8.038, -8.373, 5.898], [-8.038, -5.328, 5.898], [-8.038, -2.284, 5.898], [-8.038, -11.417, 5.898], [-8.038, 0.76, 5.898], [-12.524, -8.373, 6.732], [-12.524, -5.328, 6.732], [-4.921, -5.328, 6.732], [-4.921, 0.76, 6.732], [-4.921, -2.284, 6.732], [-6.701, -9.895, 7.024], [-6.701, -6.85, 7.024], [-6.701, -3.806, 7.024], [-6.701, 2.282, 7.024], [-6.701, -0.762, 7.024], [-10.192, -8.373, 7.208], [-10.192, -5.328, 7.208], [-10.192, -2.284, 7.208], [-2.59, 0.76, 7.208], [-2.59, -2.284, 7.208], [-11.029, -6.85, 7.711], [-11.029, -3.806, 7.711], [-3.426, -3.806, 7.711], [-11.029, -9.895, 7.711], [-3.426, -0.762, 7.711], [-14.543, -8.373, 7.935], [-6.94, -8.373, 7.935], [-6.94, -5.328, 7.935], [-6.94, 0.76, 7.935], [-6.94, -2.284, 7.935], [-8.71, -6.85, 8.189], [-8.71, -3.806, 8.189], [-8.71, -0.762, 8.189], [-8.71, -9.895, 8.189], [-1.108, -0.762, 8.189], [-13.153, -6.85, 9.075], [-5.55, -6.85, 9.075], [-5.55, -3.806, 9.075], [-13.153, -9.894, 9.075], [-5.55, -0.761, 9.075], [-10.775, -8.372, 9.488], [-10.775, -5.328, 9.488], [-10.775, -2.284, 9.488], [-3.172, 0.761, 9.488], [-3.172, -2.284, 9.488], [-7.636, -8.372, 10.375], [-7.636, -5.327, 10.375], [-7.636, -2.283, 10.375], [-7.636, -11.416, 10.375], [-7.636, 0.761, 10.375], [-9.407, -6.849, 10.638], [-9.409, -3.805, 10.641], [-9.407, -0.762, 10.641], [-9.405, -9.894, 10.637], [-1.803, -0.762, 10.637], [-12.913, -8.371, 10.846], [-5.31, -8.371, 10.848], [-5.31, -5.327, 10.85], [-5.31, 0.76, 10.846], [-5.31, -2.284, 10.847], [-13.749, -6.849, 11.355], [-6.148, -6.85, 11.356], [-6.148, -3.804, 11.354], [-6.148, 2.284, 11.352], [-6.147, -0.762, 11.353], [-9.656, -8.371, 11.58], [-9.658, -5.327, 11.58], [-9.658, -2.282, 11.585], [-2.053, 0.76, 11.582], [-2.053, -2.284, 11.58], [-11.421, -6.847, 11.839], [-11.422, -3.806, 11.843], [-3.82, -3.804, 11.84], [-11.422, -9.893, 11.829], [-3.818, -0.764, 11.833], [-8.299, -6.849, 12.73], [-8.303, -3.803, 12.734], [-8.3, -0.759, 12.739], [-8.297, -9.892, 12.732], [-0.69, -0.764, 12.725], [-13.495, -8.369, 13.115], [-5.894, -8.375, 13.122], [-5.902, -5.327, 13.118], [-5.894, 0.758, 13.115], [-5.896, -2.278, 13.119], [-10.366, -8.376, 14.033], [-10.377, -5.318, 14.048], [-10.375, -2.278, 14.058], [-2.759, 0.767, 14.026], [-2.763, -2.291, 14.04], [-12.119, -6.85, 14.285], [-4.526, -6.847, 14.287], [-4.516, -3.805, 14.272], [-12.114, -9.894, 14.254], [-4.512, -0.76, 14.262], [-8.065, -8.377, 14.499], [-8.083, -5.325, 14.492], [-8.068, -2.275, 14.508], [-8.054, -11.411, 14.488], [-8.068, 0.759, 14.504], [-8.884, -6.848, 15.014], [-8.878, -3.805, 15.025], [-8.88, -0.758, 15.054], [-8.87, -9.892, 15.041], [-1.272, -0.758, 15.004], [-12.359, -8.379, 15.199], [-12.377, -5.324, 15.211], [-4.788, -5.325, 15.213], [-4.761, 0.762, 15.186], [-4.754, -2.282, 15.206], [-6.558, -9.905, 15.443], [-6.57, -6.866, 15.416], [-6.558, -3.789, 15.398], [-6.552, 2.289, 15.408], [-6.56, -0.759, 15.429], [-13.264, -5.348, 17.505], [-11.104, -6.839, 16.457], [-16.213, -5.257, 16.809], [-16.191, -8.442, 16.79], [-13.126, -8.555, 17.484], [-18.596, -6.878, 16.368], [-16.292, -11.326, 16.795], [-13.293, -11.371, 17.514], [-18.692, -9.865, 16.41], [-18.66, -12.989, 16.418], [-16.129, -14.518, 16.826], [-20.74, -11.321, 17.521], [-18.705, -15.938, 16.459], [-16.346, -17.507, 16.755], [-21.21, -14.346, 17.448], [-15.848, -7.039, 19.196], [-12.981, -7.207, 19.516], [-17.732, -4.59, 19.126], [-17.563, -9.518, 19.043], [-14.822, -9.905, 19.236], [-18.928, -7.062, 19.188], [-18.661, -12.171, 19.164], [-15.579, -12.665, 19.098], [-20.341, -9.507, 19.565], [-20.27, -14.587, 19.484], [-17.512, -14.802, 19.184], [-22.114, -12.192, 19.347], [-14.743, -4.369, 19.219], [-18.938, -17.204, 19.268], [-23.773, -14.343, 19.452], [-14.286, -6.582, 21.592], [-11.245, -6.785, 21.592], [-15.807, -3.943, 21.592], [-15.807, -9.017, 21.592], [-12.766, -9.22, 21.592], [-17.328, -6.379, 21.592], [-17.328, -11.452, 21.592], [-14.286, -11.655, 21.592], [-18.848, -8.814, 21.592], [-18.848, -13.888, 21.592], [-15.807, -14.091, 21.592], [-20.369, -11.25, 21.592], [-20.369, -16.323, 21.592], [-17.328, -16.526, 21.592], [-21.889, -13.685, 21.592], [-15.807, -7.326, 23.905], [-12.766, -7.529, 23.905], [-17.328, -4.687, 23.905], [-17.328, -9.761, 23.905], [-14.286, -9.964, 23.905], [-18.848, -7.123, 23.905], [-18.848, -12.197, 23.905], [-15.807, -12.4, 23.905], [-20.369, -9.558, 23.905], [-20.369, -14.632, 23.905], [-17.328, -14.835, 23.905], [-21.889, -11.994, 23.905], [-14.286, -4.89, 23.905], [-18.848, -17.27, 23.905], [-23.41, -14.429, 23.905]]}, "work_of_adhesion_is_capped": "The calculated work to part is larger than the metal's own work of cohesion, so the work of adhesion is the latter. The work to part is the interface's, and a margin of under about 0.1 J/m² doesn't settle which would break first.", "notes_on_the_results": {"warnings": ["The first layer's atoms have moved sideways against one another by 1.1 Å in rms, so that layer has turned or rearranged under the rest of the film, and the results are for that structure. In PET-MAD this placing takes 5.15 J/m² to part, against a median of 5.15 for all 16."]}, "run_times": ["search of a film's placings with PET-MAD (180 atoms): 474 s on 16 vCPUs (AMD EPYC).", "r²SCAN+rVV10 relaxation of a slab, 6 runs (60 to 180 atoms): 110 to 1,010 s each on 16 vCPUs (AMD EPYC, Intel Xeon)."]}